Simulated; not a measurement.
{"formula": "HfZr3O8", "space_group": "P-1", "property": "thermal expansion", "method": {"name": "the quasi-harmonic approximation to first order (Grüneisen's relation), by finite displacements in r²SCAN", "program": "The DFT code for the forces and stresses, with our own scripts for the phonons and their sums", "known_error": "In our test of r²SCAN on 31 insulators without moments, mostly simple and all bonded in three dimensions, which left out unsettled results, the mean coefficient near 300 K was typically 9% from the measured one, and nine in ten were within 20%."}, "notes": ["Wavevectors q are in the reciprocal axes of the conventional cell.", "The values leave out spin–orbit coupling.", "The remaining notes are on the crystal's structure and ground state.", "The gap in r²SCAN is typically 20 to 30% too narrow, by our tests."], "caution": "Some of these results are doubtful; see the notes after them.", "values": {"mean_linear_expansion_at_300_K_1e-6_per_K": null}, "structure": {"cell": {"a": 5.144, "b": 5.322, "c": 10.43, "alpha": 89.94, "beta": 89.92, "gamma": 80.59}, "sites": [["Hf", "2i", 0.2236, 0.2091, 0.2291], ["Zr", "2i", 0.2233, 0.2091, 0.7292], ["Zr", "2i", 0.2245, 0.7098, 0.021], ["Zr", "2i", 0.224, 0.7095, 0.5214], ["O", "2i", 0.0488, 0.9766, 0.8782], ["O", "2i", 0.0497, 0.4786, 0.8709], ["O", "2i", 0.052, 0.9795, 0.3781], ["O", "2i", 0.0527, 0.4774, 0.3706], ["O", "2i", 0.4295, 0.3435, 0.583], ["O", "2i", 0.4305, 0.3447, 0.0842], ["O", "2i", 0.4308, 0.8467, 0.1667], ["O", "2i", 0.4322, 0.8427, 0.6669]], "relaxed_in": "r²SCAN", "starting_structure": "an ordered model of a disordered alloy, made by putting other elements into a structure from the Materials Project or the Crystallography Open Database and relaxing it with the learned potential PET-OMat"}, "ground_state": {"method": "r²SCAN", "program": "dft", "energy_above_hull_meV_per_atom": 0, "magnetic_order": "none"}, "notes_on_the_results": {"notes": ["The expansion isn't settled, since its modes vary too much over the zone: a set of wavevectors and a finer one give mean linear coefficients of 6.7 and 6.2 × 10⁻⁶/K, and differ by up to 2.0 in one direction. The numbers that follow may be far off, and aren't counted as results. The phonons are frozen waves at 4 special wavevectors, in supercells of up to 48 atoms, with the crystal pulled and pushed by up to 0.8%. As a check, a set that samples the zone more coarsely (2 special wavevectors, in supercells of up to 48 atoms) gives a mean coefficient of 6.7 × 10⁻⁶/K and a mean Grüneisen parameter of 1.42, both at 300 K. In one direction the two sets' coefficients differ by up to 2.0 × 10⁻⁶/K. Both sets were chosen from the lattice alone, since none of the learned potentials could guide the choice.", "At 300 K the mean linear coefficient is 6.2 × 10⁻⁶/K: 6.1 along a, 10.2 along b and 1.6 along c. The mean coefficient is 2.3 at 100 K, 4.9 at 200 K, 6.9 at 400 K, 7.3 at 500 K, 7.7 at 700 K, 7.9 at 1000 K and 7.9 at 1300 K, and averages 7.4 from 300 to 1000 K. The modes and the stiffness are kept as at 0 K, so above 300 K a real crystal's coefficient usually rises further than these do.", "At 300 K the coefficient is the mean Grüneisen parameter, 1.32, times the heat capacity, 2.66 J/(K cm³), over three times the bulk modulus, 187.5 GPa by Reuss's bound, all at the volume that zero-point motion gives at 0 K. The first two multiply to the thermal pressure coefficient, by which the pressure rises at fixed volume: 3.50 MPa/K. The full quasi-harmonic approximation, which lets the crystal soften as it swells and here, as a simplification, takes each frequency as a straight line in the strain, gives 6.3 × 10⁻⁶/K, and in insulators tends to overshoot.", "The lowest third of the modes, at 174 cm⁻¹ on average and with 50% of their kinetic energy on Zr, have a Grüneisen parameter of 1.22, and add 2.4 × 10⁻⁶/K to the mean coefficient. For the middle third (352 cm⁻¹, 76% on O) those are 1.58 and 2.6, and for the highest (585 cm⁻¹, 97% on O) 1.10 and 1.2. In the coarser set of wavevectors the parameters differ from these by up to 0.27, and the frequencies by up to 2%. Modes with a negative Grüneisen parameter cancel under 1% of what the rest adds. In the coarser set that share is 0%.", "In so low a symmetry the expansion's principal directions needn't be the cell's axes. The three principal coefficients are 1.6, 5.5 and 11.5 × 10⁻⁶/K at 300 K. The lowest lies at 86° to a, 89° to b and 4° to c, and the highest at 72° to a, 28° to b and 89° to c. At that rate α changes by 0.00°, β changes by −0.03° and γ changes by +0.24° for each 1000 K.", "Zero-point motion changes the static crystal's volume by +0.63%, and warming to 300 K by a further +0.31%, which makes 11.85 Å³ per atom. The bulk modulus, 184.0 GPa in the static crystal, rises with that, where a crystal's usually falls. So the 189.6 GPa that it comes to when warm isn't counted as a result, and the coefficients, which are divided by it, are less sure. The heat capacity at 300 K is 18.9 J/(K·mol of atoms) at constant volume, and 19.0 at constant pressure.", "The calculated modes' frequencies follow, in cm⁻¹ at the volume of 0 K, with each one's Grüneisen parameter under an even pressure in brackets. At q = (0, 0, 1/2), which stands for 25.0% of the zone: 54 (2.50), 55 (2.34), 68 (1.57), 68 (1.76), 108 (2.64), 117 (2.96), 124 (1.93), 131 (2.33), 145 (2.14), 146 (2.21), 155 (2.14), 172 (0.65), 173 (0.91), 183 (2.17), 187 (1.75), 187 (2.19), 203 (0.99), 203 (1.08), 218 (0.77), 240 (1.18), 245 (0.86), 247 (0.45), 266 (1.06), 268 (1.70), 275 (1.42), 281 (1.61), 284 (1.85), 293 (1.81), 298 (2.09), 298 (1.28), 310 (0.46), 311 (0.98), 319 (1.52), 323 (2.24), 330 (1.36), 331 (2.04), 332 (2.25), 338 (2.19), 347 (1.47), 351 (1.49), 370 (1.78), 370 (1.60), 378 (1.94), 378 (2.00), 406 (2.00), 410 (1.92), 463 (0.95), 464 (0.30), 466 (1.36), 473 (0.84), 476 (0.37), 480 (0.67), 504 (0.64), 504 (0.57), 527 (1.25), 527 (1.20), 534 (1.22), 536 (1.24), 550 (0.81), 550 (0.75), 579 (1.81), 579 (1.71), 589 (1.52), 593 (1.44), 681 (1.09), 682 (1.13), 711 (1.24), 714 (1.21), 743 (0.99), 744 (1.07), 750 (0.94), 752 (1.00). At q = (0, 1/2, 1/2), which stands for 25.0% of the zone: 102 (1.92), 104 (1.48), 107 (1.85), 111 (2.04), 126 (0.51), 132 (0.69), 137 (0.87), 140 (0.90), 150 (1.52), 150 (1.41), 171 (1.55), 176 (1.02), 196 (0.09), 201 (0.86), 203 (0.43), 204 (0.52), 215 (1.61), 223 (1.63), 229 (1.89), 231 (1.52), 242 (1.14), 249 (0.81), 256 (−0.09), 259 (0.50), 263 (1.50), 265 (1.35), 280 (0.94), 281 (1.40), 284 (1.08), 289 (1.98), 296 (2.35), 300 (2.26), 335 (2.27), 340 (2.05), 342 (2.09), 343 (2.06), 372 (1.30), 373 (1.44), 376 (1.60), 377 (1.27), 407 (1.16), 408 (1.10), 410 (1.06), 413 (1.23), 441 (1.23), 444 (1.26), 445 (1.36), 453 (1.26), 458 (1.70), 459 (1.69), 464 (1.64), 464 (1.60), 481 (0.79), 484 (0.78), 486 (0.83), 486 (0.82), 551 (1.21), 553 (1.17), 556 (1.17), 556 (1.10), 572 (1.30), 573 (1.25), 575 (1.31), 580 (1.27), 2 × 676 (1.03), 677 (1.03), 680 (1.03), 730 (0.98), 731 (1.01), 2 × 735 (1.00). At q = (1/2, 0, 1/2), which stands for 25.0% of the zone: 101 (0.76), 101 (0.86), 109 (0.68), 110 (0.48), 120 (2.26), 127 (2.01), 137 (2.64), 143 (1.00), 148 (0.79), 150 (2.77), 153 (1.26), 159 (0.32), 160 (0.49), 161 (1.92), 189 (2.39), 206 (2.53), 224 (0.36), 231 (0.41), 235 (−0.07), 238 (0.77), 246 (1.62), 246 (0.99), 250 (1.81), 265 (1.88), 266 (1.64), 268 (1.45), 279 (0.67), 282 (0.91), 287 (1.23), 295 (1.45), 302 (1.59), 303 (1.95), 324 (2.35), 327 (2.17), 334 (2.15), 339 (2.09), 343 (1.62), 343 (1.70), 349 (1.39), 350 (1.36), 380 (2.38), 383 (2.47), 396 (0.73), 397 (0.69), 420 (1.32), 425 (1.35), 441 (0.82), 443 (0.74), 458 (1.35), 461 (1.17), 470 (0.56), 482 (0.42), 515 (0.84), 517 (0.87), 524 (1.05), 526 (1.09), 539 (1.07), 541 (1.09), 547 (1.74), 547 (1.72), 549 (1.46), 551 (1.51), 586 (1.01), 587 (0.95), 650 (0.83), 652 (0.87), 682 (1.20), 683 (1.21), 745 (1.17), 746 (1.13), 767 (1.17), 767 (1.13). At q = (1/2, 1/2, 1/2), which stands for 25.0% of the zone: 110 (1.06), 111 (0.90), 113 (1.22), 120 (0.88), 126 (1.25), 132 (1.00), 137 (1.09), 141 (1.56), 144 (1.04), 168 (1.03), 169 (0.70), 172 (1.35), 174 (0.48), 175 (0.97), 190 (0.40), 190 (0.84), 210 (−0.68), 217 (−0.59), 218 (−0.24), 218 (−0.29), 249 (1.05), 253 (1.37), 253 (0.83), 260 (0.95), 285 (2.43), 285 (2.38), 292 (2.56), 292 (2.01), 301 (1.70), 304 (1.37), 310 (1.26), 318 (1.61), 347 (1.81), 348 (1.81), 350 (1.88), 352 (1.77), 377 (1.35), 380 (1.33), 381 (1.21), 384 (1.28), 410 (1.23), 410 (1.59), 413 (1.39), 417 (1.36), 438 (1.09), 440 (1.15), 443 (1.26), 448 (1.17), 473 (1.42), 476 (1.24), 481 (1.22), 482 (1.11), 492 (1.16), 494 (1.13), 499 (1.03), 501 (0.97), 519 (1.03), 521 (1.07), 523 (1.14), 524 (1.08), 554 (1.29), 559 (1.25), 560 (1.28), 561 (1.25), 657 (1.05), 2 × 660 (1.02), 662 (1.03), 748 (1.10), 748 (1.12), 751 (1.10), 751 (1.11).", "In DFT the crystal has no imaginary mode at the wavevectors that were calculated for these numbers, at the volume that it has at rest. But in the learned potentials PET-OMAD, PET-MAD and PET-OMat, which relax the structure in place of DFT, the crystal has imaginary modes of 46i, 45i and 49i cm⁻¹ at rest or under a slight strain. None of the distortions that DFT tried, which a separate search in learned potentials chose and which were frozen in with nothing relaxed, lowers its energy by as much as 0.3 meV per atom. If it has a very soft mode after all, so few wavevectors miss what that adds. Left out are defects, melting and other changes of phase, and any anharmonicity beyond the modes' shift with strain.", "A separate calculation of its harmonic spectrum, by frozen waves, found no imaginary mode at its own wavevectors."]}, "run_times": {"this_property": ["The learned potential PET-OMAD, relaxation, and quasi-harmonic phonons in supercells (24-atom unit cell): 3.0 min on 16 vCPUs (Intel Xeon).", "The learned potential PET-MAD, relaxation, and quasi-harmonic phonons in supercells (24-atom unit cell): 4.3 min on 16 vCPUs (Intel Xeon).", "The learned potential PET-OMat, relaxation, and quasi-harmonic phonons in supercells (24-atom unit cell): 4.0 min on 16 vCPUs (AMD EPYC).", "The learned potential PET-MAD, search for soft phonons and shears in small supercells, with nothing relaxed (24-atom unit cell, 8 irreducible q-points): 88 s on 4 vCPUs (Intel Xeon).", "The learned potential PET-OMat, search for soft phonons and shears in small supercells, with nothing relaxed (24-atom unit cell, 8 irreducible q-points): 74 s on 4 vCPUs (Intel Xeon).", "r²SCAN single point, 1909 runs: from 10 s (24 atoms, 96 k-points) to 73 s (48 atoms, 24 k-points) on 16 vCPUs, summing to 17 h.", "Together these used 281 vCPU-hours."]}}